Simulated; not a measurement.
{"formula": "InPO4", "space_group": "Cmcm", "property": "point defect", "of": {"defect": "O vacancy", "site": ["O", "8f", 0, 0.2537, 0.0609]}, "method": {"name": "HSE06 supercell at one k-point, with the atoms held where r²SCAN left them after a search in PBEsol, and corrected for its size", "program": "VASP 6.6.1, with our DFT code for the band gap and the permittivities, and pydefect 0.10.1 for the correction", "known_error": "Seven anion vacancies' levels were 0.5 eV from measured ones on average."}, "notes": ["The remaining notes are on the crystal's structure and ground state.", "The gap in r²SCAN is typically 20 to 30% too narrow, by our tests."], "caution": "Some of these results are doubtful; see the notes after them.", "structure": {"cell": {"a": 5.334, "b": 8.029, "c": 6.813}, "sites": [["In", "4a", 0, 0, 0], ["P", "4c", 0, 0.3528, 0.25], ["O", "8f", 0, 0.2537, 0.0609], ["O", "8g", 0.239, 0.4666, 0.25]], "relaxed_in": "r²SCAN", "starting_structure": "a measured one from the Crystallography Open Database"}, "values": {"host_band_gap_eV": 4.46, "stable_charges": [2, 1, 0], "further_charges_may_be_stable": true, "transition_levels": [{"charges": "+2/+1", "above_valence_band_eV": 1.6, "below_conduction_band_eV": 2.86}, {"charges": "+1/0", "above_valence_band_eV": 1.72, "below_conduction_band_eV": 2.74}]}, "ground_state": {"method": "r²SCAN", "program": "our DFT code", "energy_above_hull_meV_per_atom": 0, "magnetic_order": "none"}, "notes_on_the_results": {"notes": ["Charges from +2 to 0 were calculated, in a supercell of 96 atoms whose images lie 10.7 Å apart. There, at one mean-value k-point, away from Γ, VASP relaxed six defect structures with PBEsol, and then, with r²SCAN, the best at each charge that the defect held. A relaxation stops, often at its first step in the second functional, once it is predicted to gain under 4 meV more in the first or 8 meV in the second, and that gain is counted. One that runs out of steps may have up to 50 meV left. The size correction (after Kumagai and Oba) uses a static permittivity of 6.1 to 11.8 by axis. Of two sites it is on the one that is lowest at a charge of +2, by 0.21 eV in PBEsol. Its other charges were started only there, and on another site its levels may differ.", "VASP then ran HSE06 on three of the defect's structures and on the perfect cell, with the atoms held. Those are the states that were stable in r²SCAN or might become so, and the hybrid hasn't tested any other charge. The valence-band top is the perfect cell's highest level, moved by r²SCAN's step from its k-point to the true top, and the gap of 4.5 eV is HSE06's by our DFT code.", "As the Fermi level rises through the gap, the defect's charge goes from +2 to +1, then 0. (+2/+1) lies 1.60 eV above the valence-band top and 2.86 eV below the conduction-band bottom. (+1/0) lies 1.72 eV above the valence-band top and 2.74 eV below the conduction-band bottom. No negative state was found to be stable in the gap.", "Counting from the valence-band top, the study from r²SCAN's energies, in the same gap, has (+2/+1) at 1.50 eV; (+1/0) at 1.77 eV.", "At a charge of +2, its nearest P (at first 1.51 Å away) moves about 0.55 Å outwards. At a charge of +1, with one unpaired electron and 59% of the atoms' spin on one P and one O, its nearest P (at first 1.51 Å away) moves about 0.05 Å outwards. At a charge of 0, its nearest P (at first 1.51 Å away) moves about 0.2 Å inwards.", "No run was made at a negative charge, since the search stops where PBEsol shows no level of the defect's own for more electrons, so such a state isn't ruled out.", "The study in r²SCAN has these doubts, which the hybrid hasn't tested. At a charge of +2, the P that has lost its O may regain a fourth bond by sharing an anion from nearby. Two thirds of such vacancies relaxed to that form in our runs, but no starting structure had it, and this one may have missed it. Of eight that missed it and were repeated in a larger supercell, two reached it there, in zircon-type YVO₄ and ScVO₄, and their energies fell by 1.7 and 1.0 eV. So here the energy at +2 may be too high, and a level too low or missing.", "The charge +1 is stable by only 0.06 eV, which is within this method's error, so it may not be stable at all. HSE06 often makes so wide a gap too narrow, by a few tenths of an eV or, in the widest, by over 2 eV, so levels may lie further from one edge or both than is given, and one just inside the true gap may be missed."]}, "run_times": {"this_property": ["Our DFT code, r²SCAN single point (12 atoms, 60 k-points): 4 s on 4 vCPUs (AMD EPYC).", "Our DFT code, HSE06 single point with band energies (12 atoms, 48 k-points, bands at 1 k-point): 19 s on 16 vCPUs (AMD EPYC).", "Our DFT code, r²SCAN single point with band energies (12 atoms, 180 k-points, bands at 4 k-points): 6 s on 4 vCPUs (AMD EPYC).", "Our DFT code, r²SCAN DFPT Γ-point phonons, permittivity and Born charges with their ground state (12 atoms, 60 k-points, further k-points of its own for the field's response): 15 s on 16 vCPUs (AMD EPYC).", "pydefect, finite-size charge corrections, 9 runs: 2 to 4 s each on 4 vCPUs (AMD EPYC), summing to 23 s.", "Its runs, timed or not, include those on the perfect crystal, and the semilocal search for the defect's structures."]}}